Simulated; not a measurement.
{"formula": "W7MoSe16", "space_group": "P-6m2", "property": "barrier to an ion's migration", "of": {"ion": "Se", "charge": -2, "mechanism": "interstitial", "path": "the easiest"}, "method": {"name": "a search for hops in the learned potential PET-MAD, which gave no path to be calculated in r²SCAN+rVV10", "program": "UPET 0.3.1 and ASE 3.30", "known_error": "For insulators' own interstitials we have compared only four barriers with measurements, and plain r²SCAN was 0.2 to 0.4 eV too low for F in three fluorites, and 0.06 for Ag in AgBr."}, "notes": ["Within one search, any second potential only recalculates the energies, with no atom moved, and its figures aren't given here.", "The values leave out spin–orbit coupling."], "caution": "The crystal's structure or ground state is in some doubt; see the notes after the results.", "values": {"barrier_eV": null}, "structure": {"cell": {"a": 6.602, "c": 13.143}, "sites": [["W", "1a", 0, 0, 0], ["W", "3j", 0.5, 0.5, 0], ["W", "3k", 0.8327, 0.1673, 0.5], ["Mo", "1d", "1/3", "2/3", 0.5], ["Se", "2g", 0, 0, 0.3737], ["Se", "2h", "1/3", "2/3", 0.1267], ["Se", "6n", 0.5001, 0.4999, 0.3734], ["Se", "6n", 0.8333, 0.1667, 0.1267]], "relaxed_in": "r²SCAN+rVV10", "starting_structure": "an ordered model of a disordered alloy, made by putting other elements into a structure from the Materials Project or the Crystallography Open Database and relaxing it with the learned potential PET-OMat"}, "ground_state": {"method": "r²SCAN+rVV10", "program": "dft", "energy_above_hull_meV_per_atom": 0, "magnetic_order": "none"}, "notes_on_the_results": {"notes": ["No barrier is given, since in the learned potential PET-MAD the atoms round the interstitial rearrange too far for it to be followed from site to site. That rests on structures that the potential relaxed and DFT didn't.", "The remaining notes are on the crystal's structure and ground state.", "At its size, the gap in r²SCAN+rVV10 is typically 20 to 40% too narrow, by our tests, and can be under half the real one."]}, "run_times": {"this_property": ["The learned potential PET-MAD, relaxations and nudged elastic bands for an interstitial's hops, unfinished (73 atoms): 50 min on 16 vCPUs (AMD EPYC)."]}}